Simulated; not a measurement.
{"formula": "Cu2ZnSn0.75Ge0.25S4", "space_group": "Pmn2_1", "property": "random alloy", "of": {"alloy": "Cu2ZnSn1-xGexS4", "x": 0.25}, "method": {"name": "r²SCAN on a special quasirandom cell of 128 atoms, at 0 K and without the entropy of mixing; the gap is HSE06's without spin–orbit coupling, self-consistent on one k-point, plus what a dense mesh adds in the end members, and with degenerate band edges averaged", "program": "The DFT code, and icet 4.0 for the arrangement", "known_error": "In our tests on 80 compounds of Cu or Ag, HSE06 missed the measured gap by 0.35 eV on average, and was usually too narrow."}, "notes": ["In our tests two codes' mixing energies differed by up to 1.3 meV per atom, which here would be 0.06 eV in the interaction parameter.", "The cell holds only 4 Ge atoms, so it is a rough stand-in for a random alloy, above all for the bowing.", "The distances are means over each shared site's 4 nearest atoms.", "The formation energy is relative to fcc Cu, hcp Zn, diamond Ge, grey Sn and orthorhombic S₈."], "values": {"band_gap_eV": 1.34, "band_gap_with_spin_orbit_eV": 1.34, "gap_type": "direct", "valence_top_at": "Γ", "conduction_bottom_at": "Γ", "bowing_at_this_x_eV": 0.11, "end_members_gaps_in_this_structure_eV": {"Cu2ZnSnS4": 1.22, "Cu2ZnGeS4": 1.78}, "mixing_energy_meV_per_atom": 2.5, "interaction_parameter_eV_per_shared_site": 0.105, "formation_energy_eV_per_atom": -0.562, "density_g_per_cm3": 4.55, "volume_Å3_per_atom": 19.5, "volume_above_vegards_law_percent": 0.0, "mean_nearest_neighbour_distances_Å": {"Sn–S": 2.43, "Ge–S": 2.27}}, "structure": {"cell": {"a": 7.559, "b": 6.583, "c": 6.272}, "sites": [["Cu", "4b", 0.2504, 0.1687, 0], ["Zn", "2a", 0, 0.3365, 0.4944], [{"Sn": 0.75, "Ge": 0.25}, "2a", 0, 0.6647, 0.9947], ["S", "2a", 0, 0.3234, 0.8682], ["S", "2a", 0, 0.6727, 0.3764], ["S", "4b", 0.2463, 0.1571, 0.3642]], "relaxed_in": "r²SCAN", "starting_structure": "one between the relaxed Cu2ZnSnS4 and Cu2ZnGeS4, both begun in the structure of Cu2ZnSnS4, which is a calculated one from the Materials Project"}, "ground_state": {"method": "r²SCAN", "program": "dft", "energy_above_hull_meV_per_atom": 12}, "notes_on_the_results": {"notes": ["Among measured and predicted phases the hull is of Cu3SnS4 (I-42m), ZnS (F-43m), Cu3GeS4 (I-42m) and SnS (Pnma), and lies 10 meV per atom below the end members in this structure, from which the mixing energy is taken.", "The structure is the supercell's average, in Cu2ZnSnS4's symmetry, and the atoms lie up to 0.13 Å from its sites. A learned potential took the relaxation's first steps, and DFT finished it."]}, "run_times": {"this_property": ["r²SCAN single point, 6 runs (16 atoms): from 12 s (36 k-points, light settings) to 58 s (128 k-points) on 4 vCPUs (AMD EPYC), summing to 3.0 min.", "r²SCAN relaxation (16 atoms, 72 k-points, 5 steps): 11 s on 16 vCPUs (AMD EPYC).", "r²SCAN single point with band energies (16 atoms, 72 k-points, bands at 95 k-points): 18 s on 16 vCPUs (AMD EPYC).", "r²SCAN single point with band energies (16 atoms, 72 k-points, bands at 4 k-points): 23 s on 4 vCPUs (AMD EPYC).", "r²SCAN+SOC single point with band energies (16 atoms, 36 k-points, bands at 13 k-points): 28 s on 16 vCPUs (Intel Xeon).", "The learned potential PET-MAD, first guess at the structure, which DFT may not use (16 atoms): 12 s on 4 vCPUs (AMD EPYC).", "r²SCAN single point, 7 runs (16 atoms): from 20 s (36 k-points, spin-polarised) to 44 s (192 k-points) on 4 vCPUs (AMD EPYC), summing to 3.6 min.", "r²SCAN relaxation, 2 runs: 15 s (16 atoms, 72 k-points, 5 steps) and 2.2 min (128 atoms, 2×2×2 k-mesh, 4 steps) on 16 vCPUs (AMD EPYC).", "r²SCAN relaxation (16 atoms, 36 k-points, 5 steps): 21 s on 4 vCPUs (AMD EPYC).", "r²SCAN single point with band energies, 2 runs: 23 s (16 atoms, 96 k-points, bands at 95 k-points) and 41 s (128 atoms, 1 k-point, bands at 2 k-points) on 16 vCPUs (AMD EPYC).", "r²SCAN single point with band energies, 3 runs (16 atoms): from 13 s (8 k-points, bands at 3 k-points) to 26 s (96 k-points, bands at 4 k-points) on 4 vCPUs (AMD EPYC), summing to 52 s.", "The learned potential PET-MAD, relaxations of the shaken end members, with the choice of their supercell (128 atoms): 53 s on 4 vCPUs (AMD EPYC).", "HSE06 single point with band energies, 4 runs (16 atoms, bands at 3 k-points): from 33 s (8 k-points) to 44 s (54 k-points) on 16 vCPUs (AMD EPYC), summing to 2.5 min.", "icet and the learned potential PET-MAD, search for a special quasirandom structure, and its relaxation to start DFT from (128 atoms): 44 s on 4 vCPUs (AMD EPYC).", "r²SCAN+SOC single point with band energies, 2 runs (16 atoms, 8 k-points, bands at 3 k-points): 34 to 40 s each on 4 vCPUs (AMD EPYC).", "HSE06 single point with unfolded bands (128 atoms, 1 k-point, bands at 2 k-points): 40 min on 32 vCPUs (AMD EPYC).", "Together these used 24 vCPU-hours.", "Of these, the runs added for a random alloy's supercell (methods run: r²SCAN, a learned potential, HSE06, r²SCAN+SOC) used 24 vCPU-hours.", "A calculation may also rest on runs that weren't added for it.", "Its runs, timed or not, include those on its pure end members."]}}